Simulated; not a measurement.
{"material": "amorphous SiO₂/largely crystalline HfO₂ with an oxide layer of 75% Tl and 25% Sc", "family": "dipole layers between amorphous silica and largely crystalline hafnia", "design": {"dopant": "Sc", "codopant": "Tl", "share": 75}, "added_cations_1e14_per_cm2": {"Sc": 1.81, "Tl": 5.44}, "method": "Learned potentials made this structure. NEP89 quenched the two films, and PET-MAD relaxed them, and then, with every mass set to 25 u, melted the middle of the stack at 5000 K, held it at 3200 K for 4.5 ps, cooled it to 1400 K in 9 ps and then to 100 K, and relaxed it. r²SCAN at 500 eV (PAW, Γ point, dipole correction) then relaxed it for up to 12 steps, towards 0.12 eV/Å. Atoms tagged 0 stayed where the potentials put them, and those tagged 2 moved as one body. The undoped stacks' and crystalline oxides' values were calculated beforehand in the DFT code, with the same PAW files. A threshold shift is the vacuum step of a blank, which is the same stack with a layer of HfO₂, less this stack's.", "check_against_measurements": "This method missed its check: for six elements, differences between mean shifts were 0.32 V off, where 0.25 was allowed and predicting no change gives 0.44. That supports a large change's direction, and not its size. The other quantities are unchecked. Measured with Sc alone, in other stacks: −0.05 V for a whole film of its oxide, with fixed charge taken out (Adachi et al., ECS Transactions 11(4), 157, 2007). No measured shift was compared for Tl.", "limits": "There is no silicon channel, gate metal or fixed charge, and the layer was put at the interface by hand. The potentials have no explicit long-range electrostatics. PET-MAD's energies favour large dipoles more than r²SCAN's do, so it probably exaggerates differences between layers. The slab's free faces can set its gap. The melt's height is fixed by an assumed volume for each oxide, which the added thickness mostly repeats.", "note": "This is one small glass. Its step scatters from glass to glass by 0.6 to 1.2 V, depending on the layer, so only the mean of many is a prediction. A state's shares are as the DFT code divides it among the atoms, and another division would give other shares.", "zero_of_the_shifts": "The blank only adds HfO₂ to HfO₂, which should shift nothing, yet its vacuum step lies 0.26 ± 0.05 V from that of the stack with no layer, for an unknown cause. So the zero of these shifts is unsure by about that much, and those from the blank were mostly more negative than the measured ones.", "threshold_shift_of_all_cells_V": {"mean": -1.043, "standard_error": 0.072, "cells": 125, "mean_from_the_stack_with_no_layer": -0.776}, "r2SCAN": {"vacuum_step_hafnia_less_silica_eV": -0.809, "slab_gap_eV": 2.464, "highest_filled_state_shares": {"O": 0.53, "Si": 0.01, "Hf": 0.02, "Tl": 0.42, "Sc": 0.01}, "lowest_empty_state_shares": {"O": 0.27, "Si": 0.0, "Hf": 0.08, "Tl": 0.64, "Sc": 0.01}, "threshold_shift_V": -0.107, "largest_force_left_eV_per_angstrom": 0.111, "dopants": {"Sc": {"effective_coordination_number": 5.21, "oxygen_bond_angstrom": 2.082, "share_of_its_oxygens_on_Si": 0.44, "share_of_its_oxygens_on_Hf": 0.44}, "Tl": {"effective_coordination_number": 2.96, "oxygen_bond_angstrom": 2.529, "share_of_its_oxygens_on_Si": 0.53, "share_of_its_oxygens_on_Hf": 0.4}}, "Si_O_Si_bridges": 45, "oxygens_on_one_Si": 6, "O_O_bonds": 0}, "structure_from_the_learned_potentials": {"cell_angstrom": [10.5, 10.5, 30.0], "elements": "O O O O O O O O O O Si O O Si O Si O Si Si Si O O Si O Si Si O O O O O O O O O Si Si Si Si O O O O Si Si Si Si O O O O O O Si O Si Si Si O Si Si O O O Si O O O O O O O O O Hf O O Hf O O O O Hf Hf O Hf Hf O O O O O O O Hf Hf Hf O O O Hf O O O O Hf O O O O O Hf Hf O O O O Hf O O O Hf Hf O O Hf Hf O O O Hf O Hf O O Hf Hf O Hf O Hf O O O Tl O Sc O Sc O O Tl O Tl Tl O Tl Tl", "tags": "11111101011001100110110011000111111010000000110010101101010001010100000021221212222211112112111112211221111222121222221121212211222221111121221111111111111111", "positions_angstrom": [[3.113, 5.81, 13.47], [5.513, 6.319, 13.165], [9.61, 10.256, 11.321], [1.48, 0.381, 10.206], [9.767, 4.065, 10.82], [9.266, 3.511, 13.346], [4.453, 9.65, 7.224], [9.852, 0.543, 14.046], [8.537, 1.467, 6.775], [9.067, 6.56, 11.505], [4.32, 5.425, 12.51], [7.376, 3.233, 5.462], [0.946, 4.693, 7.464], [3.991, 2.454, 12.754], [5.788, 0.039, 10.993], [6.876, 3.673, 9.386], [5.668, 2.308, 6.987], [5.994, 0.062, 12.594], [1.749, 1.928, 10.66], [7.638, 4.477, 6.503], [7.378, 4.828, 10.395], [6.968, 2.128, 9.897], [7.037, 1.801, 6.247], [3.736, 7.984, 9.283], [9.334, 4.518, 14.653], [10.461, 10.319, 9.973], [4.227, 7.091, 6.876], [0.634, 2.072, 7.056], [2.06, 8.692, 7.357], [9.758, 8.573, 13.179], [4.767, 3.874, 12.444], [4.069, 5.977, 10.968], [7.575, 10.478, 12.944], [0.636, 2.193, 11.808], [9.37, 6.099, 14.131], [10.15, 5.696, 7.488], [8.953, 7.182, 13.017], [1.544, 3.213, 7.793], [5.978, 0.838, 9.634], [6.539, 0.26, 5.87], [0.088, 8.867, 9.19], [5.784, 6.479, 8.853], [7.687, 3.846, 8.001], [4.573, 2.698, 8.113], [6.009, 7.771, 12.662], [4.862, 7.056, 10.034], [0.469, 8.68, 7.608], [9.09, 5.178, 6.362], [5.885, 7.801, 11.045], [5.279, 3.87, 9.028], [5.34, 9.162, 13.177], [10.352, 9.984, 6.832], [3.199, 2.052, 11.382], [9.22, 10.157, 12.911], [9.738, 0.863, 8.962], [10.432, 3.588, 12.207], [5.798, 6.813, 7.245], [8.921, 5.351, 10.42], [4.536, 1.378, 9.069], [9.944, 0.983, 7.362], [3.575, 8.362, 7.694], [7.469, 7.72, 13.295], [6.461, 5.6, 6.416], [0.993, 4.667, 12.698], [6.073, 9.755, 7.087], [5.152, 1.341, 13.138], [9.519, 5.755, 8.981], [6.605, 8.215, 6.935], [3.15, 3.108, 7.452], [6.627, 10.364, 8.503], [1.504, 2.949, 9.381], [10.481, 7.232, 7.09], [4.603, 1.294, 22.72], [8.085, 5.137, 18.922], [1.101, 8.015, 24.11], [1.098, 9.269, 22.527], [4.66, 10.366, 18.88], [6.35, 5.43, 23.01], [8.024, 4.247, 15.519], [1.103, 6.543, 22.722], [6.349, 4.056, 24.48], [8.097, 9.271, 22.527], [9.85, 5.432, 23.01], [4.602, 2.763, 24.112], [1.101, 10.341, 18.858], [1.091, 3.737, 20.453], [9.827, 1.213, 19.013], [9.881, 5.177, 20.869], [8.1, 6.546, 22.72], [1.107, 2.348, 18.996], [2.631, 1.699, 17.103], [1.104, 4.018, 22.53], [6.391, 10.396, 20.873], [6.341, 2.628, 20.757], [2.874, 6.403, 19.192], [1.102, 9.028, 20.35], [2.895, 1.169, 19.051], [2.852, 1.616, 24.538], [2.85, 4.057, 24.488], [8.04, 10.317, 18.778], [8.084, 3.725, 20.392], [9.846, 1.617, 24.537], [2.852, 6.867, 24.538], [6.345, 5.176, 20.873], [4.639, 5.108, 18.905], [6.34, 6.403, 19.272], [1.096, 7.467, 18.816], [6.35, 9.307, 24.485], [8.101, 1.299, 22.711], [4.601, 6.546, 22.718], [2.859, 10.362, 20.824], [9.848, 0.181, 23.011], [4.607, 3.736, 20.398], [6.349, 6.864, 24.537], [9.85, 6.867, 24.536], [4.607, 9.27, 22.525], [4.598, 4.018, 22.529], [2.85, 0.181, 23.01], [0.974, 4.933, 18.768], [4.717, 2.35, 18.852], [1.1, 1.294, 22.727], [4.575, 9.012, 20.364], [4.602, 8.015, 24.11], [9.811, 10.38, 20.798], [2.851, 9.308, 24.479], [8.1, 2.765, 24.106], [6.344, 1.175, 19.315], [2.896, 2.637, 20.588], [8.101, 4.023, 22.524], [6.355, 1.614, 24.534], [8.1, 8.015, 24.111], [9.849, 4.059, 24.481], [6.353, 0.178, 23.009], [2.849, 7.85, 20.594], [0.204, 4.213, 15.466], [9.846, 6.368, 19.246], [8.141, 9.029, 20.372], [8.125, 7.588, 18.732], [1.1, 2.767, 24.114], [10.118, 1.663, 17.066], [2.851, 5.429, 23.014], [9.846, 9.308, 24.482], [9.84, 7.854, 20.612], [7.985, 2.321, 18.86], [4.501, 2.914, 16.29], [2.642, 4.394, 16.382], [2.072, 4.438, 14.472], [9.808, 2.649, 20.586], [1.169, 3.237, 17.131], [6.376, 7.89, 20.616], [4.594, 7.557, 18.811], [1.517, 6.969, 11.681], [3.007, 2.708, 13.991], [8.121, 1.689, 15.598], [8.068, 8.995, 16.605], [2.799, 5.182, 20.809], [6.284, 5.614, 15.944], [1.141, 10.448, 15.735]]}, "structure_after_r2SCAN": {"cell_angstrom": [10.5, 10.5, 30.0], "elements": "O O O O O O O O O O Si O O Si O Si O Si Si Si O O Si O Si Si O O O O O O O O O Si Si Si Si O O O O Si Si Si Si O O O O O O Si O Si Si Si O Si Si O O O Si O O O O O O O O O Hf O O Hf O O O O Hf Hf O Hf Hf O O O O O O O Hf Hf Hf O O O Hf O O O O Hf O O O O O Hf Hf O O O O Hf O O O Hf Hf O O Hf Hf O O O Hf O Hf O O Hf Hf O Hf O Hf O O O Tl O Sc O Sc O O Tl O Tl Tl O Tl Tl", "tags": "11111101011001100110110011000111111010000000110010101101010001010100000021221212222211112112111112211221111222121222221121212211222221111121221111111111111111", "positions_angstrom": [[3.054, 5.742, 13.436], [5.439, 6.328, 13.174], [9.642, 10.23, 11.325], [1.492, 0.378, 10.18], [9.738, 4.008, 10.749], [9.175, 3.471, 13.244], [4.453, 9.65, 7.224], [9.85, 0.506, 14.045], [8.537, 1.467, 6.775], [9.069, 6.512, 11.515], [4.287, 5.403, 12.496], [7.376, 3.233, 5.462], [0.946, 4.693, 7.464], [3.992, 2.446, 12.736], [5.785, 0.019, 10.979], [6.876, 3.673, 9.386], [5.668, 2.308, 6.987], [5.997, 0.05, 12.578], [1.754, 1.92, 10.651], [7.638, 4.477, 6.503], [7.367, 4.831, 10.393], [6.967, 2.128, 9.898], [7.037, 1.801, 6.247], [3.736, 7.984, 9.283], [9.243, 4.43, 14.581], [10.469, 10.316, 9.967], [4.227, 7.091, 6.876], [0.634, 2.072, 7.056], [2.06, 8.692, 7.357], [9.734, 8.524, 13.174], [4.77, 3.865, 12.427], [4.055, 5.954, 10.95], [7.58, 10.437, 12.901], [0.631, 2.176, 11.788], [9.304, 6.04, 14.141], [10.15, 5.696, 7.488], [8.924, 7.137, 13.024], [1.544, 3.213, 7.793], [5.978, 0.838, 9.634], [6.539, 0.26, 5.87], [0.088, 8.867, 9.19], [5.784, 6.479, 8.853], [7.687, 3.846, 8.001], [4.573, 2.698, 8.113], [5.977, 7.758, 12.666], [4.85, 7.044, 10.031], [0.469, 8.68, 7.608], [9.09, 5.178, 6.362], [5.86, 7.785, 11.051], [5.279, 3.87, 9.028], [5.332, 9.162, 13.178], [10.352, 9.984, 6.832], [3.205, 2.05, 11.36], [9.226, 10.121, 12.906], [9.738, 0.863, 8.962], [10.381, 3.554, 12.155], [5.798, 6.813, 7.245], [8.917, 5.328, 10.41], [4.536, 1.378, 9.069], [9.944, 0.983, 7.362], [3.575, 8.362, 7.694], [7.44, 7.672, 13.279], [6.461, 5.6, 6.416], [0.907, 4.658, 12.668], [6.073, 9.755, 7.087], [5.162, 1.34, 13.104], [9.519, 5.755, 8.981], [6.605, 8.215, 6.935], [3.15, 3.108, 7.452], [6.627, 10.364, 8.503], [1.504, 2.949, 9.381], [10.481, 7.232, 7.09], [4.471, 1.204, 22.695], [7.953, 5.07, 18.909], [0.969, 7.925, 24.084], [0.966, 9.179, 22.501], [4.526, 10.3, 18.865], [6.218, 5.341, 22.984], [7.934, 4.126, 15.437], [0.971, 6.454, 22.697], [6.217, 3.966, 24.454], [7.965, 9.181, 22.502], [9.718, 5.342, 22.984], [4.47, 2.674, 24.086], [0.971, 10.27, 18.837], [0.962, 3.674, 20.426], [9.702, 1.151, 19.01], [9.751, 5.098, 20.846], [7.968, 6.457, 22.694], [0.986, 2.283, 18.982], [2.51, 1.641, 17.088], [0.972, 3.928, 22.504], [6.262, 10.316, 20.843], [6.21, 2.545, 20.74], [2.75, 6.344, 19.168], [0.97, 8.951, 20.326], [2.763, 1.104, 19.046], [2.72, 1.526, 24.512], [2.718, 3.967, 24.463], [7.916, 10.249, 18.754], [7.95, 3.65, 20.367], [9.714, 1.528, 24.512], [2.72, 6.778, 24.512], [6.211, 5.089, 20.849], [4.514, 5.046, 18.88], [6.207, 6.341, 19.264], [0.964, 7.406, 18.804], [6.218, 9.218, 24.46], [7.969, 1.209, 22.686], [4.469, 6.456, 22.693], [2.722, 10.286, 20.793], [9.716, 0.091, 22.985], [4.476, 3.668, 20.373], [6.217, 6.775, 24.511], [9.718, 6.777, 24.51], [4.474, 9.18, 22.499], [4.466, 3.929, 22.503], [2.718, 0.092, 22.984], [0.825, 4.862, 18.732], [4.587, 2.287, 18.836], [0.968, 1.204, 22.701], [4.446, 8.942, 20.34], [4.47, 7.925, 24.084], [9.682, 10.303, 20.769], [2.719, 9.218, 24.453], [7.968, 2.675, 24.08], [6.214, 1.111, 19.298], [2.767, 2.564, 20.572], [7.968, 3.933, 22.498], [6.223, 1.524, 24.509], [7.968, 7.926, 24.085], [9.717, 3.969, 24.456], [6.221, 0.089, 22.984], [2.72, 7.778, 20.577], [0.107, 4.073, 15.38], [9.716, 6.298, 19.24], [8.007, 8.956, 20.355], [7.993, 7.525, 18.718], [0.968, 2.677, 24.089], [10.0, 1.589, 17.064], [2.719, 5.339, 22.989], [9.713, 9.219, 24.457], [9.706, 7.778, 20.606], [7.856, 2.257, 18.84], [4.385, 2.875, 16.294], [2.502, 4.359, 16.364], [1.99, 4.384, 14.452], [9.679, 2.578, 20.561], [1.043, 3.172, 17.113], [6.246, 7.815, 20.604], [4.466, 7.499, 18.799], [1.507, 6.957, 11.706], [2.988, 2.692, 13.953], [8.054, 1.597, 15.573], [8.055, 8.924, 16.624], [2.667, 5.107, 20.774], [6.231, 5.506, 15.941], [1.046, 10.352, 15.824]]}, "run_times": ["melt and quench of 2 cells with the learned potential PET-MAD, 64 runs (158 atoms): 2,250 to 5,019 s each on 4 vCPUs (AMD EPYC, Intel Xeon).", "r²SCAN relaxation, 125 runs (158 atoms): 89 to 966 s each on 16 vCPUs (AMD EPYC, Intel Xeon).", "HSE06 single point, 4 runs (158 atoms): 521 to 695 s each on 16 vCPUs (AMD EPYC, Intel Xeon)."]}